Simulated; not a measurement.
{"formula": "NpNi", "space_group": "Fd-3m", "property": "relaxed structure and formation energy", "method": {"name": "r²SCAN", "program": "dft", "known_error": "On compounds of Pa to Cm in our tests, with or without rVV10, it missed over 50 measured formation enthalpies by 0.07 to 0.08 eV per atom and 147 volumes by 2.2% on average."}, "notes": ["A learned potential took the relaxation's first steps, and DFT finished it. No distortion of lower symmetry was looked for, except any that an order of spins or orbitals brings, so the crystal may be unstable against one.", "The values with spin–orbit coupling rest on a further run, with no atom moved and the spins started along c. All the others leave it out. With Pa to Cm we haven't tested the coupling's effect on the formation energy against measurement, and it can differ much between functionals and between programs.", "The hull is built from a list of measured and predicted phases of these elements, in the same method. Most of those were relaxed by a learned potential and then loosely by DFT, which in a few left the potential's cell as it was.", "In our tests the cohesive energies of 22 transition metals missed by 0.4 eV per atom on average, and a compound carries its elements' errors in proportion.", "In our tests the cohesive energies of Th to Cm missed by up to 1 eV per atom.", "A partly filled 5f shell has several states in r²SCAN, and a calculation can end in one that is up to 0.1 eV per atom above the lowest, with another gap and another ranking of the magnetic orders. In our tests, r²SCAN's volumes for metals with moments on uranium, plutonium or americium ran from 6% too small to 15% too large.", "The moments on neptunium are the spins alone, without the orbital moment, which opposes the spin and is usually as large or larger. The real moments on neptunium, and their order, may be quite different, and in many such metals they vanish.", "Neptunium has no stable isotope, so this crystal is radioactive.", "In an intermetallic compound, boride, carbide or silicide of a transition metal, the gap in r²SCAN can be too wide as well as too narrow.", "r²SCAN can choose the wrong magnetic order, or give one to a crystal that really has none."], "values": {"formation_energy_eV_per_atom": -0.272, "energy_above_hull_meV_per_atom": 0, "cohesive_energy_eV_per_atom": 4.78, "band_gap_eV": 0.08, "gap_is_direct": false, "least_direct_gap_eV": 0.17, "density_g_per_cm3": 16.41, "volume_Å3_per_atom": 14.97, "magnetic_order": "antiferromagnetic", "kind_of_order_is_decided_in_this_method": true, "net_moment_μB_per_formula_unit": 0.0, "formation_energy_with_spin_orbit_eV_per_atom": -0.255, "band_gap_with_spin_orbit_eV": 0.0, "dimensions_of_bonding": 3, "is_polar": false, "nearest_neighbours_Å": {"Ni–Ni": 2.69, "Np–Np": 2.69}, "neighbours": {"Np": "4 Np at 2.69 Å and 10 Ni (4 at 2.69 and 6 at 3.10 Å)", "Ni": "4 Ni at 2.69 Å and 10 Np (4 at 2.69 and 6 at 3.10 Å)"}, "lowest_mixture_of_other_formulas": [{"formula": "NpNi2", "space_group": "Fd-3m", "share_of_atoms": 0.75, "formation_energy_eV_per_atom": -0.307, "structure_is_from": "the Materials Project"}, {"formula": "Np", "share_of_atoms": 0.25}], "energy_above_that_mixture_meV_per_atom": -42}, "structure": {"origin_choice": 2, "cell": {"a": 6.21}, "sites": [["Np", "8a", 0.125, 0.125, 0.125], ["Ni", "8b", 0.375, 0.375, 0.375]], "relaxed_in": "r²SCAN", "before_relaxation": {"source": "a calculated one from the Alexandria database", "space_group": "Fd-3m", "origin_choice": 2, "cell": {"a": 6.157}, "sites": [["Np", "8a", 0.125, 0.125, 0.125], ["Ni", "8b", 0.375, 0.375, 0.375]]}}, "notes_on_the_results": {"notes": ["The formation energy is relative to α-Np and ferromagnetic fcc Ni.", "Learned potentials relaxed some other structures of this formula and put them higher, and DFT didn't calculate them. The nearest are in space groups Pnma and Cmcm, and are estimated to lie about 120 and 160 meV per atom higher.", "The relaxed crystal is itself among the listed phases, one from Alexandria.", "The band gap is indirect, from a point near k = (0.53, 0, 0) to a point near k = (0.2, 0.2, 0.2). The least direct gap lies at a point near k = (0.49, 0, 0). Here k is in the reciprocal axes of the conventional cell.", "With spin–orbit coupling it has no gap, as the valence and conduction bands overlap by at least 0.07 eV."]}, "run_times": {"relaxation_and_ground_state": ["The learned potential PET-OMat, first guess at the structure, which DFT may not use (4 atoms): 6 s on 4 vCPUs (AMD EPYC).", "r²SCAN single point, 8 runs: from 4 s (4 atoms, 8×8×8 k-mesh, light settings) to 86 s (8 atoms, 256 k-points, spin-polarised, light settings) on 4 vCPUs, summing to 3.5 min.", "r²SCAN single point (16 atoms, 128 k-points, spin-polarised, light settings): 41 s on 16 vCPUs (Intel Xeon).", "r²SCAN relaxation, 2 runs (4 atoms, spin-polarised): 43 s (9×9×9 k-mesh, 8 steps) and 54 s (7×7×7 k-mesh, 5 steps) on 4 vCPUs.", "r²SCAN relaxation, 3 runs (spin-polarised): from 40 s to 62 s (both of those: 4 atoms, 15×15×15 k-mesh, 4 steps) on 16 vCPUs (Intel Xeon), summing to 2.5 min.", "r²SCAN single point with band energies, 4 runs (4 atoms, spin-polarised): from 23 s (432 k-points, bands at 12 k-points) to 99 s (15×15×15 k-mesh, bands at 25 k-points) on 4 vCPUs, summing to 4.1 min.", "r²SCAN+SOC single point with band energies (4 atoms, 432 k-points, bands at 12 k-points): 3.0 min on 4 vCPUs (Intel Xeon).", "Together these used 1.7 vCPU-hours."]}}